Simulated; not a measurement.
{"formula": "LiSrGe2", "space_group": "Pnma", "property": "optical response and colour of a metal", "method": {"name": "r²SCAN", "program": "dft", "known_error": "In our tests on 21 metals, its reflectance near 633 nm missed the measured one by 4 percentage points in the median, but by 19 to 28 in copper, TiN and AuAl₂, and in an earlier test by 38 in VN."}, "notes": ["The spectrum is that of independent particles, without local fields or spin–orbit coupling. The free electrons' damping isn't calculated, but taken as 0.1 eV. The transitions between bands are smeared by 0.1 eV, and their lifetimes, which would smooth peaks and dips, are left out.", "A reflectance is a flat surface's at normal incidence, and the colour is that of its mirror reflection in daylight. They and ε are means over polarisations. The film is free-standing and has that mean ε, and the sunlight is AM1.5G. The sphere is far smaller than the wavelength, and a value for a range is a mean over photon energy. The dip is the lowest clear local minimum from 390 to 750 nm, and its place is only rough.", "The lowest plasmon is taken as the first energy at which ε₁ rises through zero with an ε₂ under 2, or under 5 if that zero is sharp. The strongest peak of energy loss can lie far higher."], "values": {"unscreened_plasma_energy_of_free_electrons_eV": 3.13, "least_unscreened_plasma_energy_over_polarisations_eV": 1.37, "polarisation_of_plasmon_and_onset": "along b", "lowest_plasmon_eV": 1.3, "interband_onset_eV": 0.43, "width_of_clear_window_above_plasmon_eV": 0.0, "reflectance_percent": {"450 nm": 37, "550 nm": 33, "633 nm": 36, "650 nm": 36}, "permittivity_at_633_nm": {"ε1": 7.5, "ε2": 11}, "dip_in_reflectance": {"wavelength_nm": 540, "reflectance_percent": 32}, "interband_ε2": {"0.5 eV": 8.3, "0.75 eV": 5.3, "1 eV": 4.1, "1.25 eV": 4.0, "1.5 eV": 6.6, "2 eV": 11, "3 eV": 13, "5 eV": 7.5}, "colour_CIELAB": {"L*": 65, "a*": 4, "b*": -4, "C*": 6}, "sunlight_absorbed_by_an_opaque_piece_percent": 61, "daylight_through_a_10_nm_film_percent": 40, "width_of_hyperbolic_range_eV": 0.75, "absorption_of_a_small_sphere_in_water_um2_per_um3": {"400 to 700 nm": 11, "700 to 1350 nm": 8.9}, "mean_interband_ε2_from_800_to_2500_nm": 5.2}, "structure": {"cell": {"a": 7.159, "b": 4.471, "c": 11.57}, "sites": [["Li", "4c", 0.1237, 0.25, 0.0607], ["Sr", "4c", 0.1368, 0.25, 0.356], ["Ge", "4c", 0.0362, 0.25, 0.8386], ["Ge", "4c", 0.1926, 0.25, 0.6453]], "relaxed_in": "r²SCAN", "starting_structure": "a calculated one from the Materials Project"}, "ground_state": {"method": "r²SCAN", "program": "dft", "energy_above_hull_meV_per_atom": 0, "magnetic_order": "none"}, "notes_on_the_results": {"notes": ["The free electrons' plasma energy is 3.13 eV (3.5 along a, 3.9 along b and 1.4 along c). The plasmon is given for light polarised along b, where the crystal conducts best. With the transitions between bands, the lowest plasmon lies at 1.30 eV, where that polarisation's ε₁ rises through zero and ε₂, with the free electrons' part, is 2.5. With such a loss a zero counts only if its width is under a fifth of its energy, and this one's width is 0.26 eV, which depends on the assumed damping. By axis, the lowest plasmons are: none under 8 eV (a zero at 0.95 eV is too damped) along a, 1.30 eV along b and none under 8 eV (a zero at 0.31 eV is too damped) along c.", "Up to 8 eV, the mean ε₂ of the transitions between bands has local peaks of 11 at 1.9 eV and 14 at 3.3 eV. For light polarised along b, the ε₂ of the transitions between bands first reaches 1 at 0.43 eV. It is over 1 at the plasmon, so no clear window, in which it would stay under 1, opens there.", "At 633 nm, by axis, ε is 9.9 + 16i along a, 3.4 + 4.3i along b and 9.3 + 13i along c. Depending on the polarisation, it reflects 45% along a, 21% along b and 41% along c, a contrast of 24 points.", "Between 0.5 and 5 eV, a small sphere of it in water absorbs with its most prominent peak at 1.16 eV, where its cross-section for each volume is 16 μm² per μm³ and ε is −2.9 + 2.9i for the polarisation that absorbs most. By 5 eV that cross-section has risen further, to 68. The sphere's plasmon needs ε₁ near −3.5 and a small ε₂.", "From 0.41 eV to 1.16 eV the crystal is hyperbolic: ε₁ is negative for one polarisation and positive for another, and in both larger in size than ε₂. The loss matters least at 0.89 eV, where ε is −2.7 + 7.8i along a, −10 + 4.2i along b and 12 + 4.9i along c. Its lower end is set by the positive ε₁, and just beyond it ε is 6.5 + 6.6i along c. Its upper end is set by the negative ε₁, and just beyond it ε is −2.7 + 2.9i along b."]}, "run_times": {"this_property": ["r²SCAN single point with independent-particle optics (16 atoms, 168 k-points, 124 empty bands): 17 min on 16 vCPUs (AMD EPYC)."]}}